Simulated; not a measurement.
{"material": "amorphous Ge₃₈As₂₃Te₃₉", "nominal_atomic_percent": {"As": 23.0, "Ge": 38.0, "Te": 39.0}, "how_its_cells_were_made": "A learned potential (a NEP) cooled 6 melts of about 100 atoms (starting temperature 1200 K) at 0.7 K/ps, under 0.3 GPa, and another, PET-MAD, annealed them. VASP, in r²SCAN+rVV10 without spin, then relaxed each glass's atoms and volume at 0 K. The melts were cooled under a load, which was chosen to bring six trial glasses near their measured densities. So fast a quench leaves more disorder than a real glass has, and the composition may really crystallise or unmix.", "cells": 6, "density": {"method": "The volume that VASP's r²SCAN+rVV10 gave after the learned potential's quench.", "known_error": "It was about 4% under the measured density in 32 chalcogenide glasses and films.", "g_per_cm3": 5.33}, "thermal_conductivity": {"method": "Calculated by the harmonic theory of Allen and Feldman, in r²SCAN+rVV10 without spin, by our plane-wave PAW DFT code. That relaxed each cell's atoms again at its volume, to 0.003 eV/Å, and found its force constants by perturbation theory, at 300 eV and Γ. They were interpolated to 4×4×4 wavevectors, with the long-ranged forces of the Born charges. Those forces are left out in cells 2, 3, 5 and 6, where the filled and empty levels at that k-point, which may be a defect's, lie within 0.5 eV, and the levels there are smeared by 0.05 eV. A mode's diffusivity sums its couplings to the others by the heat flux, and we gave that sum's delta function a Gaussian's standard deviation of 0.35 to 0.39 meV, which is four spacings of the lower half of the modes. The modes have Bose–Einstein statistics, and the structure is frozen at every temperature. Anharmonicity, the long free paths of sound waves, any electrons' heat and a film's interfaces are left out.", "known_error": "It usually reads low, and it failed its check on changes. For about 35 chalcogenide glasses and films at room temperature, it gave a median of about 0.75 of the measured value, and 0.6 to 1.15 for eight in ten. Most bulk selenides read about 0.7, as did Ge₂Sb₂Te₅, the best-measured film, while one laboratory's films and two Te-rich glasses mostly read high. It followed the changes among bulk Ge–Ga–Se glasses, but among like tellurides it did worse than assuming none. Other temperatures are unchecked, and many such glasses soften or crystallise below 600 K.", "numerical_tests": "In tests on about ten chalcogenide cells, another k-point moved the value at 300 K by up to 4%, and the recommended 500 eV by about 1% at most. Leaving out the Born charges' forces lowered it by 2 to 6%. VASP's force constants, with our own sum, gave 7% more in one cell. Twice the atoms moved GeSe₂'s by −1 ± 3%.", "at_300_k_w_per_m_k": 0.164, "its_standard_error_over_the_cells": 0.003, "by_cell_at_300_k_w_per_m_k": {"1": 0.162, "2": 0.16, "3": 0.161, "4": 0.156, "5": 0.178, "6": 0.165}, "thermal_diffusivity_at_300_k_mm2_per_s": 0.121, "by_temperature_w_per_m_k": {"100 K": 0.15, "150 K": 0.158, "200 K": 0.161, "250 K": 0.163, "300 K": 0.164, "400 K": 0.165, "500 K": 0.165, "600 K": 0.165}}, "minimum_thermal_conductivity": {"method": "Cahill and Pohl's formula, for comparison, with the speeds of sound from Voigt's averages of VASP's r²SCAN+rVV10 elastic constants. For those a learned potential proposed how the ions follow a strain.", "known_error": "It reads high. For about 35 chalcogenides, the value at 300 K was a median 1.3 times the measured one, and 1.1 to 2.1 for eight in ten. Such cells' Young's moduli average about 14% under the measured ones, so the speeds are probably a little low.", "longitudinal_and_transverse_speeds_km_per_s": [2.65, 1.46], "at_300_k_w_per_m_k": 0.32, "at_high_temperature_w_per_m_k": 0.33}, "thermodynamics": {"method": "Our harmonic sums over the same r²SCAN+rVV10 modes of our DFT code, at constant volume.", "known_error": "They weren't checked against measurements. They leave out anharmonicity, expansion, the glass transition and the configurational entropy.", "heat_capacity_j_per_g_k": {"100 K": 0.195, "150 K": 0.227, "200 K": 0.241, "250 K": 0.249, "300 K": 0.253, "400 K": 0.258, "500 K": 0.26, "600 K": 0.261}, "vibrational_entropy_at_300_k_j_per_k_and_mole_of_atoms": 42.8, "zero_point_energy_mev_per_atom": 23.7}, "vibrations": {"method": "Our sums over the same harmonic r²SCAN+rVV10 modes and Allen–Feldman diffusivities of our DFT code, with the cells pooled. A participation ratio is 1 where all atoms share a mode's energy equally.", "known_error": "They weren't checked against measurements. In four cells of various glasses, VASP's wavenumbers agreed within about 5 cm⁻¹ (root mean square). So small a cell describes the lowest band poorly, and overstates a localised mode's participation ratio.", "columns": ["per cent of the modes", "their mean diffusivity in mm²/s", "per cent of the conductivity at 300 K", "their mean participation ratio at Γ", "per cent of the infrared intensity at Γ, by the Born charges of cells 1 and 4"], "by_wavenumber_per_cm": {"0 to 20": [1.6, 0.646, 8.7, 0.3, 0.2], "20 to 40": [8.3, 0.318, 22.8, 0.41, 2.9], "40 to 60": [12.8, 0.227, 24.9, 0.42, 5.2], "60 to 80": [13.1, 0.168, 18.8, 0.46, 6.2], "80 to 100": [10.3, 0.12, 10.6, 0.41, 7.2], "100 to 120": [6.2, 0.071, 3.7, 0.3, 6.4], "120 to 140": [5.5, 0.049, 2.3, 0.21, 14.2], "140 to 160": [6.0, 0.035, 1.8, 0.19, 12.3], "160 to 180": [6.5, 0.029, 1.5, 0.15, 10.7], "180 to 200": [6.5, 0.026, 1.4, 0.15, 8.3], "200 to 220": [7.9, 0.026, 1.6, 0.15, 10.8], "220 to 240": [7.6, 0.023, 1.4, 0.14, 9.3], "240 to 260": [5.3, 0.012, 0.5, 0.09, 5.0], "260 to 280": [2.1, 0.005, 0.1, 0.05, 1.4], "280 to 300": [0.3, 0.001, 0.0, 0.04, 0.0]}}, "run_times": ["r²SCAN+rVV10 relaxation, perturbation theory with a field and Allen–Feldman sums in our DFT code, 2 runs (97 to 103 atoms): 1,035 to 1,179 s each on 16 vCPUs (AMD EPYC).", "r²SCAN+rVV10 relaxation, perturbation theory and Allen–Feldman sums in our DFT code, 4 runs (97 to 103 atoms): 935 to 1,156 s each on 16 vCPUs (AMD EPYC)."]}